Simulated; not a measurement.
{"formula": "CuNbS3", "space_group": "Pnma", "property": "point defect", "of": {"defect": "interstitial H"}, "method": {"name": "r²SCAN supercell at one k-point, searched from several starting structures in PBEsol, corrected for its size, and set against HSE06's band edges", "program": "VASP 6.6.1, with our DFT code for the band edges and the permittivity, and pydefect 0.10.1 for the correction"}, "notes": ["H₂ is taken as no richer than at 1000 K and 1 bar, and all else is at 0 K. Steam and hydrogen's other gaseous compounds are counted only as solids at 0 K, so in a crystal that hydrogen reduces easily the true formation energy is higher.", "The remaining notes are on the crystal's structure and ground state.", "r²SCAN puts Cu's and Ag's filled d levels too high, so such a compound's gap is typically 0.6 to 1.1 eV too narrow, and can close."], "caution": "Some of these results are doubtful; see the notes after them.", "values": {"host_band_gap_eV": 1.01, "stable_charges": [1, 0], "transition_levels": [{"charges": "+1/0", "above_valence_band_eV": 0.91, "below_conduction_band_eV": 0.1, "kind": "probably a shallow donor"}], "formation_energy_with_fermi_level_at_valence_band_top_eV": {"+1": 0.41, "0": 1.32}, "formation_energy_with_fermi_level_in_mid_gap_eV": 0.92, "growth_for_these_energies": {"favours_the_defect": "most", "chemical_potentials_from_elements_at_0_K_eV": {"H": -0.71}, "in_equilibrium_with": ["H₂ gas at 1000 K and 1 bar"]}, "unpaired_electrons": {"+1": 0, "0": 1}}, "structure": {"cell": {"a": 9.542, "b": 3.512, "c": 11.926}, "sites": [["Cu", "4c", 0.2287, 0.25, 0.2132], ["Nb", "4c", 0.3944, 0.25, 0.8657], ["S", "4c", 0.277, 0.25, 0.3988], ["S", "4c", 0.4182, 0.25, 0.0986], ["S", "4c", 0.4157, 0.25, 0.6748]], "relaxed_in": "r²SCAN", "starting_structure": "a calculated one from the Open Quantum Materials Database"}, "ground_state": {"method": "r²SCAN", "program": "our DFT code", "energy_above_hull_meV_per_atom": 0, "magnetic_order": "none"}, "notes_on_the_results": {"notes": ["Charges from +1 to −1 were calculated, in a supercell of 60 atoms whose images lie 9.5 Å apart. There, at one mean-value k-point, away from Γ, VASP relaxed twelve defect structures with PBEsol, and then, with r²SCAN, the best at each charge that the defect held. A relaxation stops, often at its first step in the second functional, once it is predicted to gain under 4 meV more in the first or 8 meV in the second, and that gain is counted. One that runs out of steps may have up to 50 meV left. The size correction (after Kumagai and Oba) uses a static permittivity of 9 to 55 by axis, from our DFT code's perturbation theory with r²SCAN. That functional gives this crystal a direct gap of only 0.54 eV, so the permittivity is a rough one, from a coarse k-mesh that avoids the points of high symmetry.", "Aligned by the mean electrostatic potential, HSE06's valence-band top lies 0.43 eV below r²SCAN's, and its conduction-band bottom 0.09 eV above r²SCAN's, whose gap is 0.50 eV with the supercell's settings. Unless it is said below, a deep level stays put while those edges move, so its depth changes by that edge's shift.", "At a charge of 0 the electron has a wide orbital made of the band's own states, so that electron's energy is counted from the conduction-band bottom, and moves with it from r²SCAN to HSE06.", "At a charge of +1, it has 1 S at 1.36 Å. At a charge of 0, with one unpaired electron and 82% of the atoms' spin on three Nb, it has 1 S at 1.36 Å.", "With the Fermi level at the valence-band top, the formation energy is 2.44 eV at a charge of −1. By these runs that charge is never stable, and in a larger cell the defect may not keep it.", "The level (+1/0) is probably shallow, since nearly all of its depth is the correction for the cell's size. Only its likeliest places were calculated, so a lower one may have been missed. Only the nearest neighbours are listed, so longer bonds may be left out."], "on_the_method": {"known_error": "This sort of defect wasn't checked systematically, but donors' levels deeper than 0.1 eV were 0.4 eV from measured ones on average, and anion vacancies' 0.6 eV; formation energies were 0.5 eV off for Schottky and Frenkel pairs, nearly all in halides, and a like calculation of neutral oxygen vacancies was 0.8 eV off."}}, "run_times": {"this_property": ["Our DFT code, r²SCAN single point (20 atoms, 24 k-points): 18 s on 4 vCPUs (Intel Xeon).", "Our DFT code, HSE06 single point with band energies (20 atoms, 48 k-points, bands at 3 k-points): 2.5 min on 32 vCPUs (Intel Xeon).", "Our DFT code, r²SCAN single point with band energies (20 atoms, 48 k-points, bands at 4 k-points): 21 s on 4 vCPUs (Intel Xeon).", "Our DFT code, r²SCAN DFPT permittivity and Born charges with their ground state (20 atoms, 24 k-points): 5.8 min on 16 vCPUs (Intel Xeon).", "Our DFT code, r²SCAN DFPT Γ-point phonons with their ground state (20 atoms, 24 k-points): 45 min on 16 vCPUs (Intel Xeon).", "pydefect, finite-size charge corrections, 12 runs: 2 s each on 4 vCPUs (AMD EPYC), summing to 24 s.", "Its runs, timed or not, include those on the perfect crystal, and any on an element, but not those behind its hull of competing phases."]}}